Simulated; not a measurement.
{"formula": "NbSe3", "space_group": "P2_1/m", "property": "the elastic constants, and the bulk, shear and Young's moduli", "method": {"name": "small strains, starting from the crystal as relaxed in OFR2", "program": "VASP 6.6.1", "run_in": "OFR2", "as_run": ["VASP strained the relaxed crystal, in OFR2."], "by_quantity": ["bulk modulus: OFR2, Hill's mean"], "in_general": "The cell is strained slightly along each independent direction, its atoms are relaxed, and the elastic constants are read from the stresses, in the ground state's own method and magnetic order. The moduli are Hill's means for a dense polycrystal at 0 K. They say how a perfect crystal gives at first, and nothing of when it yields or breaks. Our DFT code, VASP or ABINIT gives the forces and stresses, and our own scripts fit the constants to them. Outside our DFT code they also relax the atoms, and they correct VASP's stress for its cutoff."}, "notes": ["VASP strained the relaxed crystal, in OFR2."], "caution": "Some of these results are doubtful; see the notes after them.", "values": {"bulk_modulus_in_GPa": 38, "shear_modulus_in_GPa": 22, "Young's_modulus_in_GPa": 56}, "structure": {"cell": {"a": 10.137, "b": 3.482, "c": 15.575, "beta": 108.82}, "sites": [["Nb", "2e", 0.0364, 0.25, 0.3831], ["Nb", "2e", 0.3344, 0.25, 0.0379], ["Nb", "2e", 0.3853, 0.25, 0.7085], ["Se", "2e", 0.1227, 0.25, 0.5682], ["Se", "2e", 0.409, 0.25, 0.2227], ["Se", "2e", 0.4612, 0.25, 0.9061], ["Se", "2e", 0.5834, 0.25, 0.4102], ["Se", "2e", 0.7543, 0.25, 0.5822], ["Se", "2e", 0.7809, 0.25, 0.2508], ["Se", "2e", 0.828, 0.25, 0.0772], ["Se", "2e", 0.8366, 0.25, 0.9255], ["Se", "2e", 0.9346, 0.25, 0.7364]], "relaxed_in": "OFR2", "starting_structure": "a measured one from the Crystallography Open Database"}, "notes_on_the_results": {"notes": ["Elastic constants in GPa (atoms relaxed under strains of about 2%, x along a and y in the plane of a and b): C₁₁ = 40.1, C₁₂ = 13.9, C₁₃ = 21.9, C₂₂ = 154, C₂₃ = 22.0, C₃₃ = 90.1, C₄₄ = 32.5, C₅₅ = 20.9, C₆₆ = 13.6, C₁₅ = 3.9, C₂₅ = 5.4, C₃₅ = 19.9, C₄₆ = 12.6.", "A polycrystal, by Hill's mean: bulk modulus 37.7 GPa, shear modulus 22.4 GPa, Young's modulus 56.1 GPa, Poisson's ratio 0.25. The crystal is so anisotropic that the mean is only a rough guide, since Reuss's and Voigt's bounds put the bulk modulus between 31.0 and 44.4 GPa and the shear modulus between 16.4 and 28.5 GPa.", "A strain moves atoms by up to 0.14 Å, so a constant may depend on the strain's size."]}, "run_times": {"this_calculation": ["The learned potential PET-OMat, finite-difference Hessian to precondition DFT's relaxation, 9 runs (24 atoms): 11 to 15 s each on 4 vCPUs (AMD EPYC), summing to 2.0 min.", "VASP, OFR2 relaxation in a fixed cell for the elastic constants, 9 runs (24 atoms, 408 k-points): from 97 min (4 steps) to 5.6 h (6 steps) on 32 vCPUs, summing to 30 h.", "VASP, OFR2 single point for the elastic constants (24 atoms, 408 k-points): 1.7 h on 32 vCPUs (AMD EPYC).", "Together these used 1002 vCPU-hours."]}}